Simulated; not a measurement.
{"formula": "TiNi12Ga3", "space_group": "P4/mmm", "property": "magnetic ground state among collinear orders", "method": {"name": "r²SCAN", "program": "dft", "known_error": "On metals of V to Ni other than oxides and halides in our tests, it told rightly whether a magnet has a net moment or is an antiferromagnet in 82 of 96, made strong magnets' net moments 14% too large on average, and gave moments to 13 of 22 that have no magnetic order. Its competing phases and elements may have used any of our builds. Put on one zero, their energies agreed within 0.13 meV per atom in nine of ten, but about one magnetic run in fifty ended in another state."}, "notes": ["The moments are spins alone, and a site's is that within a sphere whose radius is about 0.4 of its atom's shortest bond.", "A label such as Ni1 counts that element's sites, in the structure's order.", "Moments that are too large can reverse the polarisation's sign, as they do in iron.", "In our tests r²SCAN made most magnetic metals' net moments too large, a few by over half. A weak moment can be several times too large, and even a large one may not be real."], "caution": "Some of these results are doubtful; see the notes after them.", "structure": {"cell": {"a": 3.553, "c": 14.126}, "sites": [["Ti", "1a", 0, 0, 0], ["Ni", "1c", 0.5, 0.5, 0], ["Ni", "1d", 0.5, 0.5, 0.5], ["Ni", "2h", 0.5, 0.5, 0.251], ["Ni", "4i", 0, 0.5, 0.1265], ["Ni", "4i", 0, 0.5, 0.3753], ["Ga", "1b", 0, 0, 0.5], ["Ga", "2g", 0, 0, 0.2519]], "relaxed_in": "r²SCAN", "starting_structure": "a calculated one from the Alexandria database"}, "values": {"magnetic_order": "ferromagnetic", "kind_of_order_is_decided_in_this_method": false, "net_moment_μB_per_formula_unit": 2.65, "magnetisation_T": 0.17, "site_moments_μB": {"Ti": -0.11, "Ni1": 0.09, "Ni2": 0.38, "Ni3": 0.32, "Ni4": 0.2, "Ni5": 0.36}, "spin_polarisation_at_fermi_level_percent": -69, "list_of_orders": [{"order": "parallel spins", "energy_meV_per_magnetic_atom": 0}, {"order": "spins opposed in all of the Ni4–Ni4 pairs at 3.57 Å", "energy_meV_per_magnetic_atom": 1.6}, {"order": "no moments", "energy_meV_per_magnetic_atom": 17.5}]}, "ground_state": {"method": "r²SCAN", "program": "dft", "energy_above_hull_meV_per_atom": 0}, "notes_on_the_results": {"notes": ["By their coarse meshes of k-points, the list's energies can be several meV off.", "The polarisation is averaged over about 0.1 eV, and is negative since it favours the minority spin.", "The magnetic order is undecided, since the lowest states are too close to rank with confidence. One of them has opposed spins and no net moment, and the values are for another. DFT often gives a metal weak moments that the real one lacks, so this one's may not be real.", "This is the lowest state found from ten collinear starts. The list's distances and energies, per magnetic atom, are from rougher runs with fewer k-points, on the structure relaxed from parallel spins. With the full k-points, and relaxed only where that promised a gain, the best other state lies 1.4 meV per magnetic atom higher. The atoms that count as magnetic here are 11/12 of the Ni."]}}